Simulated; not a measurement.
{"what": "Modifying a surface, as before an etch: added HCl, on β-Si₃N₄(0001) with 6.0 NH₂ and 6.0 NH per nm²", "coverage": "4 HCl molecules in the cell, which is 2.7 per nm², or 4/3 for each (1×1) cell of the unreconstructed face", "series": "The coverage changes, through 1, 2, 4, 6 and 8 in the cell.", "method": "Plane-wave PAW DFT in our DFT code, with a smooth cutoff centred on 570 eV, a Γ-centred 2×2 mesh, a dipole correction, and Gaussian smearing of 0.02 eV, extrapolated to zero. Slabs and gases were relaxed in r²SCAN+rVV10. RPBE, rev-vdW-DF2 and HSE06 are single points on the r²SCAN+rVV10 structures and lattice, and of those only rev-vdW-DF2 has dispersion. The cell keeps the untreated lattice, so a modified layer can be strained. Energies have no zero-point, thermal or spin–orbit terms, and none is a barrier. Each slab's energy had a search for lower electronic states, spin-polarised ones included (a lighter one in HSE06). Each gas is the lowest of a few shapes, in each functional's own lowest spin, which needn't be the measured ground state.", "starting_surface": "H₄₅N₆₉Si₄₅, over 149.9 Å². The slab was cut from the bulk crystal, with five atomic planes. Its lowest layers are held at the bulk's places, and their cut bonds are capped with H. Its top was annealed with the learned potential PET-MAD-S 1.6, and r²SCAN+rVV10 then chose among several forms. The crystal's own narrow channels run straight through the slab, to its held back.", "search": "Basin hopping with short anneals, on the learned potentials PET-MAD-XS and PET-MAD-S (1.6), which have no spin, tried 6,418 structures, with the added atoms on the surface, in its bonds and beneath it. The lowest structures at a neighbouring coverage (after a further search) and with other added elements were also tried here, first on a learned potential. The surface's own atoms could move, but none was added or lost. A structure didn't count if a molecule had come off (but for a hydride that hydrogen bonds hold), if two like added atoms had bonded, if one lay among the held atoms, or if it stood over 6 Å above the starting top. DFT calculated 16 of them and relaxed 10, with PET-MAD-S choosing the optimiser's steps. The lowest in this cell needn't be the real surface's form, nor one that it can reach.", "known_errors": "This surface's values haven't been checked against measurements. On elemental metals, r²SCAN+rVV10 overbound 14 measured adatoms by a mean 12% of their bonds (0.41 eV), and RPBE erred by 5%. Against nine measured enthalpies of reactions among main-group gases, the bare electronic energies were off by a mean 2% (0.16 eV) in r²SCAN+rVV10, 8% in RPBE, 5% in rev-vdW-DF2 and 2% in HSE06. Against four of tungsten's fluorides, which also lack spin–orbit coupling, r²SCAN+rVV10 overbound by a mean 7% (0.9 eV). Removal energies haven't been checked against measurements, and aren't etch rates. They can jump by several eV between coverages, with how well the hole heals. Of about 1,600 whose remaining atoms another calculation also reached, a fifth were over 10% lower with the rest in its lowest known form. RPBE's removal energies can be far below the others'. In one test each on Si, TiN and HfO₂, relaxing the slabs in RPBE at its own volume raised them by 1, 5 and 19% (up to 0.65 eV), which closed under a fifth of that difference. A second search, twice as hard and from another seed, ended over 0.05 eV a cell above or below the first in 3 of 78 plain overlayers, and in 33 of 76 rebuilt layers. Those 33 differed by a median 3% of the mean reaction energy (0.04 eV), and four by over 10%. On the same structures and one k-point, VASP differed from our DFT code by a mean 0.7% in both 173 reaction energies (0.01 eV) and 100 removal energies (0.03 eV).", "lowest_structure_in_r²SCAN+rVV10": "The added atoms lie on the surface, and break none of its back bonds. Still whole: 0 of the 4 HCl. Formed, and still on the surface: 2 NH₃ (2 bonded to an atom of the surface) and 1 NH₄⁺.", "reaction_energies_eV (negative is downhill)": [{"reaction": "HCl(g) → HCl(surface, split or whole)", "mean_from_the_starting_surface": {"r²SCAN+rVV10": -1.21, "RPBE": -0.78, "rev-vdW-DF2": -1.13, "HSE06": -1.02}, "methods_on_its_sign": "they agree", "mean_from_2_to_4_in_the_cell": {"r²SCAN+rVV10": -1.27, "RPBE": -0.96, "rev-vdW-DF2": -1.21, "HSE06": -1.14}}], "taking_off_an_atom": {"about": "The energy to take one atom of the surface into the gas, alone or with ligands from within 5 Å. PET-MAD-S ranked up to 12 unlike atoms that have enough within that reach, mostly with only their own and the nearest others, and DFT relaxed what the easiest of those left behind. That had no further search, so each value is an upper bound on its reaction's energy in this cell. A lone atom was taken from a modified site. Bonds and moves are net changes, since a like atom can drop into the hole. Only these products were tried.", "from_this_surface": [{"leaves_as": "NH₃(g)", "its_unpaired_electrons_in_r²SCAN+rVV10": 0, "energy_eV": {"r²SCAN+rVV10": 1.13, "RPBE": 0.65, "rev-vdW-DF2": 1.08, "HSE06": 1.0}, "methods_on_the_sign": "they agree", "bonds_cut": {"Si–N": 1}, "net_bonds_gained_by_the_rest": {"Si–Cl": 1}, "its_ligands": "It had 3 of its 3 ligands already.", "atoms_tried": 9, "largest_move_of_the_rest_Å": 2.79}]}, "the_modified_layer": {"about": "All in r²SCAN+rVV10, as means over each group. For the surface's own atoms, two numbers are the values before and after the modification. Bonds are judged by distance. A back bond joins two of the starting surface's atoms, other than H and terminal groups, and counts as broken once it's 25% longer or another atom has gone into it. ICOHP (more negative for a stronger covalent bond, and not a bond energy) and the bond order ICOBI come from our DFT code's own, still provisional projection, and compare only between bonds of the same elements. Bader's charges are left out where their basins are in doubt. Löwdin's depend on the projection, and show only trends.", "added_atoms": [{"atoms": "3 Cl, held by hydrogen bonds alone", "Bader_charge_e": -0.77, "Löwdin_charge_e": -0.63}, {"atoms": "1 Cl, bonded to 1 Si", "height_over_those_Å": 1.82, "Bader_charge_e": -0.81, "Löwdin_charge_e": -0.28, "Cl–Si": {"length_Å": 2.08, "ICOHP_eV": -7.31, "ICOBI": 0.83}}, {"atoms": "4 H, bonded to 1 N", "height_over_those_Å": 0.5, "Bader_charge_e": 0.47, "Löwdin_charge_e": 0.34, "H–N": {"length_Å": 1.041, "ICOHP_eV": -8.29, "ICOBI": 0.77}}], "lowest_and_highest_added_atom_over_the_starting_top_Å": [-0.46, 3.52], "mean_distance_to_the_nearest_like_added_atom_Å": {"Cl": 4.74, "H": 2.7}, "the_surface's_atoms": [{"atoms": "2 N, bonded to 1 H of the added atoms", "rise_Å": 0.05, "Bader_charge_e": [-1.57, -1.49], "change_of_Löwdin_charge_e": 0.22}, {"atoms": "1 lifted N, bonded to 2 H of the added atoms", "rise_Å": 3.37, "Bader_charge_e": [-1.57, -1.14], "change_of_Löwdin_charge_e": 0.33}, {"atoms": "1 Si, bonded to 1 Cl of the added atoms", "rise_Å": -0.02, "Bader_charge_e": [3.22, 3.17], "change_of_Löwdin_charge_e": -0.08, "back_bonds_an_atom": {"before": 3.0, "kept": 3.0}, "kept_back_bonds": {"to": "N", "length_Å": [1.724, 1.717], "ICOHP_eV": [-8.21, -8.16], "ICOBI": [0.793, 0.808]}}], "broken_back_bonds_in_the_cell": 0, "held_by_hydrogen_bonds_alone": {"NH₄⁺": 1, "Cl⁻": 3}}, "levels_eV": {"about": "The edges are the highest filled and lowest empty levels on the mesh, from the vacuum over the top face. The whole slab's are often states of its untreated back. They are a thin slab's, which may be surface states, and aren't the bulk's ionisation energy or electron affinity.", "edges": {"r²SCAN+rVV10": {"before": {"whole_slab": [-4.25, -0.52]}, "after": {"whole_slab": [-5.53, -0.86]}}, "HSE06": {"before": {"whole_slab": [-4.84, -0.63]}, "after": {"whole_slab": [-6.15, -1.09]}}}, "rise_of_the_vacuum_level_over_the_held_atoms'_potential": {"r²SCAN+rVV10": 1.3, "RPBE": 1.29, "rev-vdW-DF2": 1.25, "HSE06": 1.33}}, "other_structures": {"others_that_r²SCAN+rVV10_relaxed_to_within_0.01_to_0.2_eV_a_cell": 1, "some_with_other_sites_or_bonds (which needn't be the next lowest)": [{"r²SCAN+rVV10_energy_above_this_one_eV_a_cell": 1.11, "added_atoms": "4 H bonded to 1 N; 3 Cl held by hydrogen bonds alone; 1 Cl bonded to 1 Si. Broken bonds of the surface's own: 1. New ones: 1."}]}, "structure": {"about": "Relaxed in r²SCAN+rVV10, in Cartesian Å, and without its 81 deepest atoms.", "cell": [[13.158, 0.0, 0.0], [-6.579, 11.395, 0.0], [0.0, 0.0, 29.0]], "added": ["H -4.19 7.51 14.81", "H -3.52 6.93 13.36", "Cl -4.30 10.29 12.44", "Cl 6.33 6.59 12.32", "Cl -2.32 5.67 12.31", "H 7.39 9.61 11.20", "H 7.70 5.43 11.18", "Cl 6.75 1.41 10.82"], "others": ["N -4.26 7.53 13.80", "H 7.97 7.16 13.48", "H -4.19 8.51 13.43", "H 2.05 9.58 11.26", "H 10.36 0.90 11.26", "H 0.60 4.43 11.18", "H 3.56 4.86 11.17", "H 2.51 2.07 11.17", "H -1.65 7.98 11.11", "H -2.77 9.16 11.02", "H 9.32 5.25 10.97", "H 6.50 8.25 10.95", "H 1.77 0.62 10.89", "H 5.17 4.97 10.87", "H -0.39 5.71 10.87", "H 11.84 1.35 10.64", "H 1.77 8.07 10.62", "N 8.41 5.11 10.48", "N 6.79 9.13 10.48", "N -2.10 8.63 10.47", "N 2.10 1.48 10.47", "N 0.24 5.04 10.46", "N 4.26 4.90 10.44", "N 2.10 9.00 10.43", "N 10.88 1.13 10.42", "H 8.28 4.10 10.29", "H 5.95 9.69 10.26", "H -2.01 5.72 9.81", "H 5.94 6.44 9.79", "H -3.91 10.59 9.78", "H -0.69 9.79 9.77", "H 4.44 1.90 9.73", "H -0.51 3.03 9.64", "H 2.87 6.55 9.64", "H 9.56 2.60 9.59", "H 4.04 9.41 9.58", "N 8.77 7.60 9.17", "N 2.21 11.38 9.12", "N 2.20 3.81 9.10", "Si -2.66 7.83 9.06", "Si 1.55 2.21 9.03", "Si 1.15 5.16 9.02", "Si 10.50 0.22 9.02", "Si 3.89 4.03 9.02", "Si 1.53 9.80 9.01", "Si 7.76 1.34 9.00", "N 4.58 10.03 8.97", "Si 7.77 8.96 8.97", "Si 8.10 6.04 8.96", "N 8.76 2.73 8.96", "N -2.01 6.26 8.95", "N -0.15 2.38 8.94", "N -4.42 10.35 8.94", "N 2.14 6.55 8.93", "N 6.42 6.20 8.93", "N -0.15 10.00 8.92", "N 4.60 2.49 8.92", "N -2.19 3.79 7.66", "N 4.38 7.59 7.64", "N 4.39 0.01 7.63", "N -2.20 8.61 7.57", "Si -1.50 5.39 7.57", "N 6.80 1.40 7.56", "Si -1.16 10.01 7.56", "Si -1.15 2.40 7.56", "Si 5.08 1.59 7.56", "N 6.79 9.00 7.55", "N 0.22 5.21 7.55", "N 11.00 0.99 7.55", "Si -3.90 11.22 7.55", "Si 9.26 3.59 7.55", "Si 5.06 9.17 7.55", "N 8.55 5.18 7.55", "N 1.96 1.38 7.55", "Si 5.40 6.20 7.55", "Si 2.66 7.40 7.55", "N 4.39 4.81 7.54", "N 2.00 9.00 7.54"]}, "run_times": ["r²SCAN+rVV10 relaxation of the starting surface in our DFT code, with other functionals' single points (159 atoms): 418 s on 16 vCPUs (AMD EPYC).", "r²SCAN+rVV10 relaxations of a gas in our DFT code, with other functionals' single points, 2 runs (2 to 4 atoms): 56 to 291 s each on 8 vCPUs (AMD EPYC).", "relaxations with the treatment undone, on the learned potential PET-MAD-S (1.6): 68 s on 16 vCPUs (Intel Xeon 6975P-C).", "HSE06 single points in our DFT code, from r²SCAN+rVV10's states (159 atoms): 39 s on one H100.", "basin hopping on the learned potentials PET-MAD-XS and PET-MAD-S (1.6), 5 runs (167 atoms): 4,424 to 7,577 s each on 16 vCPUs (AMD EPYC, Intel Xeon).", "r²SCAN+rVV10 relaxations of a coverage's candidates in our DFT code, with other functionals' single points (167 atoms): 2,864 s on 16 vCPUs (AMD EPYC).", "relaxations with a learned potential, and not DFT, 4 runs (167 atoms): 2 to 5 s each on one shared H100.", "r²SCAN+rVV10 relaxations of the surfaces that products leave behind, in our DFT code, with other functionals' single points (163 atoms): 669 s on 16 vCPUs (AMD EPYC).", "HSE06 single points in our DFT code, from r²SCAN+rVV10's states (167 atoms): 58 s on one H200."]}